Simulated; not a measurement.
{"formula": "V2C", "space_group": "Pbcn", "property": "relaxed structure and ground state", "method": {"name": "B3LYP", "program": "dft", "in_general": "The crystal is relaxed with density functional theory in a plane-wave PAW code, using B3LYP, a hybrid functional that was fitted to molecules, with a fifth of exact exchange, with spin. DFT starts from a learned potential's guess (PET-MAD or PET-OMat) where that lies near the starting structure, and from the starting structure too where the guess goes far. A few collinear magnetic orders are tried wherever a moment survives, and the relaxation keeps the starting symmetry unless such an order lowers it. All this is at 0 K, for perfectly ordered crystals, without zero-point energy, spin–orbit coupling, a Hubbard U or long-range dispersion forces. Here r²SCAN relaxes each crystal first and searches its magnetic orders. B3LYP then relaxes it again on a coarser k-mesh, and its energy is corrected to the usual mesh by the change that r²SCAN shows between the two. In HSE06, where we tested it, that leaves an error of about 2 meV per atom in an insulator, and up to 20 in a metal. Where both functionals give a crystal no moments and a gap of over 0.15 eV, and r²SCAN shows that the coarser mesh displaces its structure, that is corrected in the same way."}, "notes": ["B3LYP began from r²SCAN's result, and ran on a coarser k-mesh. Its energy is corrected to the usual mesh by the change that r²SCAN shows between the two, which in a metal leaves it uncertain by 5 to 20 meV per atom."], "values": {"volume_Å3_per_atom": 10.85, "density_g_per_cm3": 5.81, "band_gap_eV": 0.0, "magnetic_order": "none"}, "structure": {"cell": {"a": 4.47, "b": 5.833, "c": 4.993}, "sites": [["V", "8d", 0.2359, 0.1132, 0.0745], ["C", "4c", 0, 0.3758, 0.25]], "relaxed_in": "B3LYP", "starting_structure": "a measured one from the Crystallography Open Database", "before_relaxation": {"space_group": "Pbcn", "cell": {"a": 4.567, "b": 5.744, "c": 5.026}, "sites": [["V", "8d", 0.247, 0.132, 0.079], ["C", "4c", 0, 0.38, 0.25]]}}, "measured": ["Measured at an unlisted temperature: a = 4.567 Å, b = 5.744 Å and c = 5.026 Å (Dopovidi Akademii Nauk Ukrains'koi RSR, Seriya A: Fiziko-Matematichni Ta Tekhnichni Nauki 41, 387, 1979; COD 1533881). The relaxed volume is 1.3% smaller. In the measured cell, the relaxed fractional coordinates put every atom within 0.13 Å of its measured place."], "notes_on_the_results": {"notes": ["Relaxed V₂C: space group Pbcn, 12 atoms in the primitive cell, 10.85 Å³ per atom, 5.81 g/cm³", "Neighbours: V has 3 C (1 at 2.01, 1 at 2.02 and 1 at 2.06 Å) and 12 V at 2.60 to 2.97 Å. C has 6 V (2 at 2.01, 2 at 2.02 and 2 at 2.06 Å) [CV₆ octahedron, angles 84 to 94°].", "Formation energy: −0.571 eV per atom, from bcc V (space group Im-3m) and graphite (space group P6_3/mmc).", "Magnetism: no moments. No lower state with moments came from a search in r²SCAN, or from a start with high spins in B3LYP.", "r²SCAN had relaxed the crystal to 10.79 Å³ per atom.", "Band gap (B3LYP): none, so it is a metal."]}, "run_times": {"this_calculation": ["r²SCAN single point, 11 runs (12 atoms): from 5 s (108 k-points) to 41 s (252 k-points, spin-polarised, light settings) on 4 vCPUs, summing to 4.3 min.", "r²SCAN single point, 2 runs (12 atoms, 252 k-points, spin-polarised, light settings): 8 to 9 s each on 16 vCPUs (Intel Xeon).", "r²SCAN relaxation (12 atoms, 300 k-points, 7 steps): 12 s on 16 vCPUs (Intel Xeon).", "B3LYP single point, 3 runs (12 atoms, 108 k-points): from 65 s to 5.1 min (spin-polarised) on 16 vCPUs (AMD EPYC), summing to 10 min.", "B3LYP relaxation (12 atoms, 108 k-points, 8 steps): 6.5 min on 16 vCPUs (AMD EPYC).", "Together these used 5.0 vCPU-hours."]}}